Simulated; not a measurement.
{"formula": "Sr2MgWO6", "space_group": "Fm-3m", "property": "relaxed structure and formation energy", "method": {"name": "r²SCAN", "program": "our DFT code", "known_error": "On oxides and halides in our tests, it missed measured formation enthalpies by 0.07 eV per atom and volumes by 1% on average. Its competing phases and elements may have used any of our builds. Put on one zero, their energies agreed within 0.13 meV per atom in nine of ten, but about one magnetic run in fifty ended in another state."}, "notes": ["The values with spin–orbit coupling rest on a further run, with no atom moved. All the others leave it out.", "In our tests the cohesive energies of 22 transition metals missed by 0.4 eV per atom on average, and a compound carries its elements' errors in proportion.", "The formation energy is relative to fcc Sr (ferromagnetic in r²SCAN, unlike the real metal; the moments lower it by about 8 meV per atom), hcp Mg, bcc W and O₂ molecules.", "A real form can lie above another if it is made at high pressure or temperature. DFT can also misrank two forms, as r²SCAN puts rutile above anatase, and hcp Co above bcc.", "In a wide-gap oxide of Ti, V, Nb, Ta, Mo or W, the gap in r²SCAN is typically 0 to 15% below the measured edge of absorption, by our tests."], "caution": "Some of these results are doubtful; see the notes after them.", "values": {"formation_energy_eV_per_atom": -3.013, "energy_above_hull_meV_per_atom": 6, "cohesive_energy_eV_per_atom": 6.04, "band_gap_eV": 3.31, "gap_is_direct": false, "least_direct_gap_eV": 3.39, "density_g_per_cm3": 6.43, "volume_Å3_per_atom": 12.38, "magnetic_order": "none", "formation_energy_with_spin_orbit_eV_per_atom": -3.008, "band_gap_with_spin_orbit_eV": 3.29, "least_direct_gap_with_spin_orbit_eV": 3.29, "dimensions_of_bonding": 3, "is_polar": false, "nearest_neighbours_Å": {"W–O": 1.91, "Mg–O": 2.04, "Sr–O": 2.8}, "neighbours": {"Sr": "12 O at 2.80 Å [SrO₁₂ cuboctahedron]", "Mg": "6 O at 2.04 Å [MgO₆ octahedron]", "W": "6 O at 1.91 Å [WO₆ octahedron]", "O": "1 W at 1.91 Å, 1 Mg at 2.04 Å and 4 Sr at 2.80 Å"}, "shortest_distances_of_other_pairs_Å": {"Sr–Mg": 3.43, "Sr–W": 3.43, "Sr–Sr": 3.96, "Mg–W": 3.96}, "lowest_mixture_of_other_formulas": [{"formula": "Sr2WO5", "space_group": "C2/m", "share_of_atoms": 0.8, "formation_energy_eV_per_atom": -2.97, "structure_is_from": "our own calculations"}, {"formula": "MgO", "space_group": "Fm-3m", "share_of_atoms": 0.2, "formation_energy_eV_per_atom": -2.973, "structure_is_from": "the Materials Project"}], "energy_above_that_mixture_meV_per_atom": -42}, "measured": ["Measured on Sr2MgWO6 (I4/m): band gap 3.6 eV (powder, diffuse reflectance).", "Measured on Sr2MgWO6 (I4/m): optical gap 3.6 eV (at room temperature, from the onset of optical absorption).", "Measured on Sr2MgWO6 (I4/m): optical gap 3.6 eV (onset of absorption, approximate)."], "structure": {"cell": {"a": 7.911}, "sites": [["Sr", "8c", 0.25, 0.25, 0.25], ["Mg", "4a", 0, 0, 0], ["W", "4b", 0.5, 0.5, 0.5], ["O", "24e", 0.2581, 0, 0]], "relaxed_in": "r²SCAN", "before_relaxation": {"source": "a calculated one from the Materials Project", "space_group": "Fm-3m", "cell": {"a": 8.029}, "sites": [["Sr", "8c", 0.25, 0.25, 0.25], ["Mg", "4a", 0, 0, 0], ["W", "4b", 0.5, 0.5, 0.5], ["O", "24e", 0.2573, 0, 0]]}}, "repeats": [{"of": "relaxation and ground state", "report": ["VASP relaxed Sr₂MgWO₆ again in r²SCAN, from our DFT code's structure but with its own starting spins, with VASP's own PAW files and energies of the elements. Our DFT code's values are in brackets.", "It has space group Fm-3m, with a = 7.908 Å (7.911 Å), and no atom shifted by more than 0.002 Å within the cell.", "Formation energy: −3.026 eV per atom (−3.013).", "Volume: 12.36 Å³ per atom (12.38).", "Gap: 3.30 eV (3.31)."], "run_times": {"this_calculation": ["The learned potential PET-OMat, finite-difference Hessian to precondition DFT's relaxation (10 atoms): 11 s on 4 vCPUs (AMD EPYC)."]}}], "notes_on_the_results": {"notes": ["A learned potential took the relaxation's first steps, and DFT finished it. Its relaxation looked for no distortion of lower symmetry, except any that an order of spins or orbitals brings. A separate calculation of its harmonic phonons, in the same method, gave an imaginary mode. That may mean that the crystal would distort at 0 K. These values are for the structure as given.", "The hull is built from a list of measured and predicted phases of these elements, in the same method. Most of those were relaxed by a learned potential and then loosely by DFT, which in a few left the potential's cell as it was. Where a further search of such a phase's structure and magnetic order ended lower and lowers the hull, that result counts.", "The crystal lies 6 meV per atom above another structure of this formula, one from the Materials Project in space group I4/m. That structure has a formation energy of −3.019 eV per atom and 12.4 Å³ per atom, and is listed with 10 atoms in its primitive cell. On its own mesh of k-points, that structure's gap is 3.5 eV in r²SCAN. The Materials Project or the COD lists a sample in that space group.", "The relaxed crystal is itself among the listed phases, one from the Materials Project, and the Materials Project or the COD lists a sample in its space group.", "No moments survive from a start with parallel spins.", "The band gap is indirect, from Γ to X. The least direct gap lies at X."]}, "run_times": {"relaxation_and_ground_state": ["Our DFT code, r²SCAN single point, 3 runs (10 atoms): from 5 s (4×4×4 k-mesh) to 8 s (7×7×7 k-mesh) on 4 vCPUs (AMD EPYC), summing to 19 s.", "Our DFT code, r²SCAN relaxation (10 atoms, 4×4×4 k-mesh, 4 steps): 8 s on 4 vCPUs (AMD EPYC).", "Our DFT code, r²SCAN single point with band energies, 2 runs (10 atoms, 4×4×4 k-mesh): 5 s (bands at 33 k-points) and 6 s (bands at 6 k-points) on 4 vCPUs (AMD EPYC).", "Our DFT code, r²SCAN+SOC single point with band energies (10 atoms, 4×4×4 k-mesh, bands at 5 k-points): 8 s on 4 vCPUs (AMD EPYC).", "Together these used 3.1 vCPU-minutes."]}}